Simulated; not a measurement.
{"formula": "Li3Zr4F19", "space_group": "P-1", "property": "relaxed structure and formation energy", "method": {"name": "r²SCAN", "program": "dft", "known_error": "On oxides and halides in our tests, it missed measured formation enthalpies by 0.07 eV per atom and volumes by 1% on average. Its competing phases and elements may have used any of our builds. Put on one zero, their energies agreed within 0.13 meV per atom in nine of ten, but about one magnetic run in fifty ended in another state."}, "notes": ["The hull is built from a list of measured and predicted phases of these elements, in the same method. Most of those were relaxed by a learned potential and then loosely by DFT, which in a few left the potential's cell as it was.", "In our tests the cohesive energies of 22 transition metals missed by 0.4 eV per atom on average, and a compound carries its elements' errors in proportion.", "A label such as Li1 counts that element's sites, in the structure's order.", "The formation energy is relative to bcc Li, ω-Zr (lower in r²SCAN than its usual form) and F₂ molecules.", "Our list of phases has no other structure of this formula, so none was compared.", "The gap of a halide in r²SCAN is typically 25 to 35% too narrow, by our tests."], "structure": {"cell": {"a": 5.415, "b": 10.793, "c": 12.726, "alpha": 107.3, "beta": 92.37, "gamma": 103.09}, "sites": [["Li", "2i", 0.0235, 0.3408, 0.4422], ["Li", "2i", 0.0983, 1.0018, 0.2997], ["Li", "2i", 0.2156, 0.2406, 0.9881], ["Zr", "2i", 0.1668, 0.6246, 0.1294], ["Zr", "2i", 0.3617, 0.8834, 0.8665], ["Zr", "2i", 0.3987, 0.5522, 0.7091], ["Zr", "2i", 0.4365, 0.1622, 0.5539], ["F", "2i", 0.0016, 0.7753, 0.1524], ["F", "2i", 0.0867, 0.796, 0.9399], ["F", "2i", 0.1005, 0.4852, 0.7956], ["F", "2i", 0.1354, 0.4322, 0.0037], ["F", "2i", 0.1305, 0.95, 0.7882], ["F", "2i", 0.1748, 0.5069, 0.5692], ["F", "2i", 0.1577, 0.0837, 0.6274], ["F", "2i", 0.2063, 0.1816, 0.4353], ["F", "2i", 0.2333, 0.7173, 0.718], ["F", "2i", 0.2523, 0.7498, 0.4986], ["F", "2i", 0.2892, 0.3952, 0.3531], ["F", "2i", 0.3335, 0.7484, 0.2858], ["F", "2i", 0.3557, 0.0401, 0.2059], ["F", "2i", 0.3645, 0.0693, 0.9878], ["F", "2i", 0.374, 0.9818, 0.4168], ["F", "2i", 0.3572, 0.3479, 0.6285], ["F", "2i", 0.3964, 0.5174, 0.1868], ["F", "2i", 0.4548, 0.6949, 0.0599], ["F", "2i", 0.4599, 0.2817, 0.145]], "relaxed_in": "r²SCAN", "before_relaxation": {"source": "a measured one from the Crystallography Open Database", "space_group": "P-1", "cell": {"a": 5.418, "b": 10.822, "c": 12.708, "alpha": 107.7, "beta": 92, "gamma": 103.4}, "sites": [["Li", "2i", 0.024, 0.335, 0.44], ["Li", "2i", 0.086, 0.989, 0.291], ["Li", "2i", 0.216, 0.238, 0.989], ["Zr", "2i", 0.1663, 0.6229, 0.1308], ["Zr", "2i", 0.362, 0.8833, 0.8657], ["Zr", "2i", 0.4007, 0.5517, 0.7082], ["Zr", "2i", 0.4385, 0.162, 0.5534], ["F", "2i", 0.0082, 0.7752, 0.1547], ["F", "2i", 0.0848, 0.8007, 0.9398], ["F", "2i", 0.112, 0.4813, 0.7967], ["F", "2i", 0.1258, 0.4306, 0.0053], ["F", "2i", 0.1373, 0.9514, 0.7883], ["F", "2i", 0.1613, 0.5006, 0.5741], ["F", "2i", 0.1642, 0.0913, 0.6313], ["F", "2i", 0.2027, 0.178, 0.4383], ["F", "2i", 0.2355, 0.7163, 0.7186], ["F", "2i", 0.2561, 0.7537, 0.5024], ["F", "2i", 0.2987, 0.3886, 0.3559], ["F", "2i", 0.3307, 0.7459, 0.2865], ["F", "2i", 0.3514, 0.0414, 0.2035], ["F", "2i", 0.3722, 0.0709, 0.9872], ["F", "2i", 0.3739, 0.98, 0.4174], ["F", "2i", 0.3775, 0.352, 0.6256], ["F", "2i", 0.3805, 0.5129, 0.1894], ["F", "2i", 0.4553, 0.6906, 0.062], ["F", "2i", 0.4662, 0.2827, 0.1447]]}}, "values": {"formation_energy_eV_per_atom": -3.841, "energy_above_hull_meV_per_atom": 21, "cohesive_energy_eV_per_atom": 5.54, "band_gap_eV": 6.59, "gap_is_direct": true, "least_direct_gap_eV": 6.59, "density_g_per_cm3": 3.61, "volume_Å3_per_atom": 13.21, "magnetic_order": "none", "dimensions_of_bonding": 3, "is_polar": false, "nearest_neighbours_Å": {"Li–F": 1.89, "Zr–F": 1.94}, "neighbours": {"Li1 and Li3": "6 F at 1.90 to 2.26 Å", "Li2": "6 F (5 at 1.89 to 2.16 and 1 at 2.53 Å) [LiF₆ octahedron, uneven bonds, angles 71 to 102°]", "Zr1, Zr2, Zr3 and Zr4": "7 F at 1.94 to 2.18 Å [ZrF₇ pentagonal bipyramid]", "F1": "1 Zr at 1.98 Å and 2 Li at 2.04 and 2.53 Å", "F2, F5, F7, F10, F11, F13 and F18": "1 Li at 1.89 to 1.96 Å and 1 Zr at 1.94 to 2.00 Å", "F3, F12, F16 and F17": "2 Zr at 2.07 to 2.17 Å (162 to 166° apart)", "F4, F9, F14, F15 and F19": "2 Zr at 2.13 to 2.18 Å and 1 Li at 2.16 to 2.26 Å", "F6 and F8": "1 Zr at 1.98 to 2.01 Å and 2 Li at 2.00 to 2.19 Å"}, "shortest_distances_of_other_pairs_Å": {"Li–Zr": 3.32, "Li–Li": 3.39, "Zr–Zr": 3.59}, "lowest_mixture_of_other_formulas": [{"formula": "Li2ZrF6", "space_group": "P2_1/c", "share_of_atoms": 0.519, "formation_energy_eV_per_atom": -3.692, "structure_is_from": "the Materials Project"}, {"formula": "ZrF4", "space_group": "P2_1/c", "share_of_atoms": 0.481, "formation_energy_eV_per_atom": -4.045, "structure_is_from": "the Materials Project"}], "energy_above_that_mixture_meV_per_atom": 21}, "measured": ["Measured at 294 K: a = 5.418 Å, b = 10.822 Å, c = 12.708 Å, α = 107.70°, β = 92.00° and γ = 103.40° (Dugat et al., Journal of Solid State Chemistry, 1995; COD 1545568). The relaxed volume is 0.1% larger. In the measured cell, the relaxed fractional coordinates put every atom within 0.15 Å of its measured place.", "Measured: volume 13.19 Å³/atom (294 K, diffraction)."], "notes_on_the_results": {"notes": ["DFT reaches this structure both by itself and after a learned potential has taken the relaxation's first steps. No distortion of lower symmetry was looked for, except any that an order of spins or orbitals brings, so the crystal may be unstable against one.", "Through its 6 F, Li1 shares edges with 1 Li and 1 Zr, and corners with 1 Li (Li–F–Li 120°) and 5 Zr. Through its 6 F, Li2 shares an edge with 1 Zr, and corners with 2 Li (Li–F–Li 115 to 120°) and 5 Zr. Through its 6 F, Li3 shares edges with 2 Zr, and corners with 1 Li (Li–F–Li 115°) and 5 Zr. Through their 7 F, Zr1 and Zr3 each share edges with 1 Li and 1 Zr, and corners with 3 Li and 3 Zr. Through its 7 F, Zr2 shares edges with 1 Li and 2 Zr, and corners with 5 Li. Through its 7 F, Zr4 shares edges with 1 Li and 1 Zr, and corners with 4 Li and 2 Zr.", "The relaxed crystal is itself among the listed phases, one from the Materials Project, and the Materials Project or the COD lists a sample in its space group.", "No moments survive from a start with parallel spins.", "The band gap is direct, at the zone-boundary point k = (0, 0.5, 0). The valence bands are as high at the zone-boundary point k = (0, 0, 0.5), to within 0.01 eV. Here k is in the reciprocal axes of the conventional cell."]}, "run_times": {"relaxation_and_ground_state": ["The learned potential PET-MAD, first guess at the structure, which DFT may not use (52 atoms): 30 s on 4 vCPUs (AMD EPYC).", "r²SCAN single point, 3 runs (52 atoms): from 18 s (20 k-points, spin-polarised) to 32 s (80 k-points) on 16 vCPUs (AMD EPYC), summing to 69 s.", "r²SCAN relaxation, 2 runs (52 atoms): 17 s (12 k-points, 6 steps) and 25 s (20 k-points, 7 steps) on 16 vCPUs (AMD EPYC).", "r²SCAN single point with band energies, 2 runs (52 atoms, 20 k-points): 23 s (bands at 30 k-points) and 44 s (bands at 80 k-points) on 16 vCPUs (AMD EPYC).", "Together these used 49 vCPU-minutes."]}}